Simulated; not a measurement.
{"formula": "Y4IrSe2", "space_group": "Cmcm", "property": "Mössbauer parameters", "of": {"nucleus": "193Ir"}, "method": {"name": "r²SCAN+rVV10", "program": "dft", "known_error": "These runs use the DFT code's usual PAW data, as the ground state did."}, "notes": ["The hyperfine field rests on the calculated magnetic order, leaves out its orbital and dipolar parts, which can be as large, and isn't given as a value. It has hardly been tested at this nucleus, and may be several times off.", "Spin–orbit coupling is left out, which can move the gradients at and beside Ir. In our tests it moved some heavy elements' by next to nothing, and Bi's in Bi₂Se₃ by over half.", "The gradients are those of the magnetic state, whose order, uneven filling of the orbitals or slight distortion can give a site a gradient or an asymmetry that the structure's symmetry forbids."], "caution": "The crystal's structure or ground state is in some doubt; see the notes after the results.", "structure": {"cell": {"a": 3.843, "b": 13.14, "c": 13.985}, "sites": [["Y", "4a", 0, 0, 0], ["Y", "4c", 0, 0.4524, 0.25], ["Y", "8f", 0, 0.2929, 0.6308], ["Ir", "4c", 0, 0.1043, 0.25], ["Se", "8f", 0, 0.3587, 0.0639]], "relaxed_in": "r²SCAN+rVV10", "starting_structure": "a calculated one from the Alexandria database"}, "values": {"sites": {"Ir": {"isomer_shift_mm_per_s": 2.17, "quadrupole_splitting_mm_per_s": -5.09, "Vzz_1e21_V_per_m2": -31.2, "asymmetry": 0.6, "Vzz_axis": "along c", "contact_hyperfine_field_T": null}}}, "ground_state": {"method": "r²SCAN+rVV10", "program": "dft", "energy_above_hull_meV_per_atom": 68, "magnetic_order": "ferromagnetic", "kind_of_order_is_decided_in_this_method": false}, "notes_on_the_results": {"notes": ["The parameters are for atoms at rest. Velocities are for the γ ray of 73 keV. The splitting has the sign of eQVzz, for the ground level's tabulated quadrupole moment Q of +751 mb (Stone, IAEA, INDC(NDS)-0833, 2021).", "At Ir the calculation gives a contact hyperfine field of +19.5 T, counted as positive along the crystal's net spin moment.", "The isomer shift is against Ir metal, from the density at the nucleus by a straight line that is fitted to the measured shifts of 7 sites. So few sites make the known error itself unsure, and five of them are complex ions, which we calculated in salts of our own choice.", "The remaining notes are on the crystal's structure and ground state.", "The magnetic order is undecided, since the lowest states are too close to rank with confidence. DFT often gives a metal weak moments that the real one lacks, so this one's may not be real."]}, "run_times": {"this_property": ["r²SCAN+rVV10 single point with electric field gradients (14 atoms, 576 k-points, spin-polarised): 2.6 min on 16 vCPUs (Intel Xeon).", "r²SCAN+rVV10 single point with electric field gradients on a coarser k-mesh as a check (14 atoms, 324 k-points, spin-polarised): 9.2 min on 4 vCPUs (Intel Xeon).", "Together these used 78 vCPU-minutes."]}}